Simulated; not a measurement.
{"formula": "BaBi2As2", "space_group": "R-3m", "property": "plasma frequency and Fermi velocity", "method": {"name": "r²SCAN+rVV10", "program": "The DFT code and BoltzTraP2 26.3.1", "known_error": "In our tests on 28 metals, its plasma frequencies missed the measured ones by 13% in the median and were mostly too high, most of all in the magnets Fe and FeSn, at 1.7 and 2.6 times the measured."}, "notes": ["BoltzTraP2 interpolated the bands from 144 irreducible k-points. The sums over the Fermi surface are at 300 K, without spin–orbit coupling. The plasma frequency is Drude's, unscreened. All electrons are taken to have one mean free path λ, which isn't calculated. Correlations that make electrons heavier are left out."], "values": {"plasma_frequency_eV": 3.93, "rms_fermi_velocity_1e5_m_per_s": 7.97, "resistivity_times_mean_free_path_1e-16_ohm_m2": 26.4, "lowest_plasma_frequency_eV": 1.52, "highest_plasma_frequency_eV": 4.69, "resistivity_times_mean_free_path_along_best_axis_1e-16_ohm_m2": 18.7, "resistivity_times_mean_free_path_along_worst_axis_1e-16_ohm_m2": 148}, "structure": {"cell": {"a": 4.654, "c": 25.267}, "sites": [["Ba", "3a", 0, 0, 0], ["Bi", "6c", 0, 0, 0.2116], ["As", "6c", 0, 0, 0.4122]], "relaxed_in": "r²SCAN+rVV10", "starting_structure": "a calculated one from the Alexandria database"}, "ground_state": {"method": "r²SCAN+rVV10", "program": "dft", "energy_above_hull_meV_per_atom": 113, "magnetic_order": "none"}, "notes_on_the_results": {"notes": ["The plasma frequency is 4.69 eV in the ab plane and 1.52 along c, with a root mean square of 3.93. On their own k-mesh, these sums have 0.29 states per eV and atom at the Fermi level.", "The resistivity times λ is 18.7 × 10⁻¹⁶ Ω m² in the ab plane and 148 along c, with a harmonic mean of 26.4."]}, "run_times": {"this_property": ["r²SCAN+rVV10 single point with band energies, 2 runs (5 atoms, 338 k-points): 9 s (bands at 58 k-points) and 13 s (bands at 144 k-points) on 4 vCPUs (AMD EPYC).", "r²SCAN+rVV10 single point with band energies (5 atoms, 338 k-points, bands at 320 k-points): 13 s on 16 vCPUs (AMD EPYC).", "BoltzTraP2, band interpolation and Boltzmann transport, 2 runs (5 atoms, 4 bands): 5 s (58 irreducible k-points) and 5 s (144 irreducible k-points) on 4 vCPUs (Intel Xeon).", "Together these used 5.6 vCPU-minutes."]}}